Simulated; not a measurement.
{"formula": "CeSc2Br6", "space_group": "C2/m", "property": "Bader charges", "method": {"name": "r²SCAN+rVV10, with Bader's analysis of the density", "program": "our DFT code", "known_error": "In our tests on over 100 crystals, our DFT code's and VASP's mean charges of an element differed by 0.01 e in the median, and by about 0.3 e at most, in perchlorates, where our DFT code's match a calculation with all the electrons."}, "notes": ["A Bader charge is not an oxidation state: in a salt it's usually smaller, and in an alloy it also counts how the atoms share the space.", "Our own script averages the atoms' charges, and gives any maximum of the density on a bond between two like atoms of a non-metal or metalloid to those atoms.", "The remaining notes are on the crystal's structure and ground state.", "r²SCAN leaves the 4f electron of trivalent Ce at the Fermi level, which can make an insulator a metal. A partly filled 4f shell has several states in r²SCAN, and a calculation can end in one that is up to 0.1 eV per atom above the lowest.", "Beside the open 4f shell of trivalent Ce, Eu or Yb, the gap in r²SCAN+rVV10 usually opens at the 4f levels, and was 4 to 8 times too narrow in our tests on five oxides.", "r²SCAN+rVV10 can choose the wrong magnetic order, or give one to a crystal that really has none."], "caution": "Some of these results are doubtful; see the notes after them.", "values": {"mean_charges_e": null}, "structure": {"cell": {"a": 13.868, "b": 3.809, "c": 11.053, "beta": 118.25}, "sites": [["Ce", "2a", 0, 0, 0], ["Sc", "4i", 0.3463, 0, 0.6893], ["Br", "4i", 0.0006, 0, 0.2741], ["Br", "4i", 0.3162, 0, 0.4171], ["Br", "4i", 0.3105, 0, 0.9083]], "relaxed_in": "r²SCAN+rVV10", "starting_structure": "a calculated one from the Alexandria database"}, "ground_state": {"method": "r²SCAN+rVV10", "program": "our DFT code", "energy_above_hull_meV_per_atom": 68, "magnetic_order": "antiferromagnetic"}, "notes_on_the_results": {"notes": ["A run for this analysis departs from the ground state's: a moment differs by 2.92 μB. So one of the two isn't converged, or they are in different states. For that reason its figures, which follow, don't count as the crystal's values.", "Bader charges, in e, as each element's mean: Ce +1.36, Sc +1.58 and Br −0.75.", "The atoms' regions have mean volumes, in Å³, of: Ce 23.5, Sc 12.4 and Br 34.7."]}, "run_times": {"this_property": ["Our DFT code, r²SCAN+rVV10 single point with Bader charges (18 atoms, 200 k-points, spin-polarised): 8.0 min on 16 vCPUs (Intel Xeon)."]}}